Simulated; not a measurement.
{"formula": "CsTi(C2O4)2·5H2O", "space_group": "P2_1/m", "property": "electronic permittivity and Born charges", "method": {"name": "HSE06 perturbation theory, with the ions held, on the structure from r²SCAN+U+rVV10 (U = 1.4 eV on Ti), in its magnetic order", "program": "dft", "known_error": "In our tests of HSE06 on 15 magnetic insulators, beside four in which it gave no value or didn't finish, the electronic permittivity was typically 6% from the measured one, and no crystal's mean error was much over 10%, except in two compounds of Eu, whose values were 20 and 51% too high, but no tested crystal was molecular or hydrogen-bonded or was made of layers or chains."}, "notes": ["The indices and the reflectance, at normal incidence, hold well below the gap and above the vibrations, and the polarisability is by Clausius and Mossotti's relation. A single permittivity is a mean over directions, and the single index and the reflectance follow from the mean electronic permittivity. The principal indices are listed lowest first, and the birefringence is their spread.", "Tensors have x along a and y in the plane of a and b, and a Born tensor is that of the atom at its site's listed position, with a row for each direction of the field. An element's sites are numbered in the structure's order.", "The structure's stability wasn't tested in HSE06.", "The remaining notes are on the crystal's structure and ground state.", "r²SCAN+U+rVV10 can choose the wrong magnetic order, or give one to a crystal that really has none.", "A U can give moments to a compound with one d electron that really has none, as it does the metal SrVO₃, and VO₂, whose ions really pair."], "caution": "The crystal's structure or ground state is in some doubt; see the notes after the results.", "structure": {"cell": {"a": 6.222, "b": 11.469, "c": 7.958, "beta": 97.79}, "sites": [["Cs", "2e", 0.0597, 0.25, 0.2168], ["Ti", "2e", 0.3398, 0.25, 0.724], ["H", "4f", 0.0639, 0.678, 0.3724], ["H", "4f", 0.1898, 0.5308, 0.2332], ["H", "4f", 0.2416, 0.5049, 0.428], ["H", "4f", 0.3194, 0.679, 0.0602], ["H", "4f", 0.4649, 0.6817, 0.5553], ["C", "4f", 0.2708, 0.0316, 0.9077], ["C", "4f", 0.3405, 0.5102, 0.7405], ["O", "2e", 0.0191, 0.25, 0.61], ["O", "2e", 0.48, 0.25, 0.5021], ["O", "2e", 0.6447, 0.25, 0.8716], ["O", "4f", 0.1309, 0.5352, 0.341], ["O", "4f", 0.243, 0.5399, 0.0208], ["O", "4f", 0.248, 0.1407, 0.9168], ["O", "4f", 0.3622, 0.6155, 0.7142], ["O", "4f", 0.3708, 0.0729, 0.6404]], "relaxed_in": "r²SCAN+U+rVV10 (U = 1.4 eV on Ti)", "starting_structure": "a measured one from the Crystallography Open Database"}, "values": {"electronic_permittivity": 2.6, "refractive_index": 1.61, "principal_refractive_indices": [1.481, 1.596, 1.746], "birefringence": 0.265, "reflectance_below_the_gap": 0.055, "electronic_polarisability_Å3_per_formula_unit": 23.3, "electronic_permittivity_tensor": [[2.23, 0, -0.11], [0, 3.05, 0], [-0.11, 0, 2.51]], "born_charges_e": [{"site": "Cs", "mean": 1.36, "tensor": [[1.34, 0, -0.1], [0, 1.38, 0], [-0.13, 0, 1.37]]}, {"site": "Ti", "mean": 3.31, "tensor": [[2.91, 0, -0.08], [0, 3.84, 0], [-0.07, 0, 3.19]]}, {"site": "H1", "mean": 0.68, "tensor": [[0.5, -0.45, -0.04], [-0.37, 1.18, 0.09], [-0.01, 0.03, 0.38]]}, {"site": "H2", "mean": 0.6, "tensor": [[0.45, 0.05, -0.27], [0, 0.32, 0.17], [-0.26, 0.02, 1.03]]}, {"site": "H3", "mean": 0.5, "tensor": [[0.36, 0.01, 0.1], [0.01, 0.35, -0.16], [0.15, -0.22, 0.8]]}, {"site": "H4", "mean": 0.73, "tensor": [[0.41, 0.22, 0.07], [0.21, 1.33, 0.39], [0.08, 0.41, 0.44]]}, {"site": "H5", "mean": 0.81, "tensor": [[0.61, 0.39, -0.29], [0.42, 1.01, -0.55], [-0.31, -0.54, 0.82]]}, {"site": "C1", "mean": 1.65, "tensor": [[0.65, 0.12, -0.23], [0.12, 2.85, -0.88], [-0.28, -0.85, 1.44]]}, {"site": "C2", "mean": 1.56, "tensor": [[0.6, 0.06, -0.18], [-0.05, 2.97, 0.48], [-0.23, 0.06, 1.09]]}, {"site": "O1", "mean": -1.26, "tensor": [[-1.34, 0, -0.22], [0, -1.42, 0], [-0.27, 0, -1.01]]}, {"site": "O2", "mean": -1.46, "tensor": [[-1.21, 0, 0.48], [0, -1.46, 0], [0.56, 0, -1.71]]}, {"site": "O3", "mean": -1.28, "tensor": [[-1.22, 0, -0.38], [0, -1.62, 0], [-0.36, 0, -0.99]]}, {"site": "O4", "mean": -1.07, "tensor": [[-0.83, 0.12, 0.04], [0.1, -1.14, -0.07], [0.03, 0.05, -1.25]]}, {"site": "O5", "mean": -1.54, "tensor": [[-0.81, 0.06, 0.27], [0.27, -2.02, -1.21], [0.3, -0.66, -1.79]]}, {"site": "O6", "mean": -1.43, "tensor": [[-0.68, -0.05, 0.24], [0.08, -2.57, 0.21], [0.23, 0.51, -1.05]]}, {"site": "O7", "mean": -1.45, "tensor": [[-0.84, -0.17, 0.25], [-0.34, -2.47, 0.6], [0.26, 0.3, -1.04]]}, {"site": "O8", "mean": -1.38, "tensor": [[-0.67, -0.06, 0.16], [-0.25, -2.18, 0.65], [0.18, 0, -1.31]]}]}, "ground_state": {"method": "r²SCAN+U+rVV10", "program": "dft", "energy_above_hull_meV_per_atom": 39, "magnetic_order": "ferromagnetic", "kind_of_order_is_decided_in_this_method": false}, "notes_on_the_results": {"notes": ["Light that passes straight through the layers has indices of 1.591 and 1.746, which differ by 0.154.", "The remaining notes are on the crystal's structure and ground state.", "Its volume ends 6% smaller than in the measured structure from which it began. The calculation leaves out thermal and zero-point expansion.", "The magnetic order is undecided, since the lowest states are too close to rank with confidence.", "The gap depends on the order: in r²SCAN+U+rVV10 and on the same k-points, another state, with opposed spins and no net moment, has a gap that is 0.08 eV wider."]}, "run_times": {"this_property": ["HSE06 single point (58 atoms, 12 k-points, spin-polarised): 5.8 min on 16 vCPUs (Intel Xeon).", "HSE06 DFPT permittivity and Born charges with their ground state (58 atoms, 12 k-points, further k-points of its own for the field's response, spin-polarised): 11 min on 32 vCPUs (Intel Xeon).", "Together these used 7.5 vCPU-hours."]}}